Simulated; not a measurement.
{"material": "amorphous Zr₂Al₂O₇", "defect": "interstitial N", "method": "These results are calculated by density functional theory, in the hybrid HSE06 unless a key names another functional. The film is modelled by 6 periodic cells, with no surface, which were chosen from 8 for a low energy and a wide gap. First the learned potential PET-MAD-S 1.6 quenched them from the melt at about 60 K/ps, with springs to keep hot anions from pairing. r²SCAN then aged each by keeping whichever of over 100 local disturbances lowered it, and r²SCAN+rVV10 relaxed it to zero stress. Plain r²SCAN then relaxed its atoms once more. Each site is a random hollow of a cell. The film only relaxes about the defect, and isn't melted or annealed with it, so an impurity that was there during growth may be bonded otherwise. The search can move the defect by a bond or more, and to another place at each charge. Our plane-wave PAW DFT code relaxed each charge at fixed volume and spin, first in r²SCAN (500 eV) from distorted starts and from the neighbouring charges' structures, and then in HSE06 (450 eV) from the best of those, at Γ. Spin–orbit coupling and zero-point motion are left out. Charged cells have Kumagai and Oba's correction, and vertical levels that of Gake et al., both in our own code, with the film's dielectric constants from perturbation theory in r²SCAN, at Γ in one to three of its cells.", "known_error": "In our tests, mostly on vacancies, H and main-group guests in oxides and nitrides, a site's thermodynamic level in HSE06 moved by 0.05 eV in VASP at the same structures (root mean square), by 0.2 in a cell four times as large, and by 0.2 with 60% more starts, which moved a mean of six sites by 0.1. Most hardly moved, and a few by 1 eV or more. Those starts moved HSE06's vertical levels by 0.4 eV, and formation energies in both HSE06 and r²SCAN by 0.2, apart from two sites in Si₃N₄. Where we compared them, HSE06's gaps of such cells lay from about 1.5 eV under measured ones (SiO₂ and AlN) to about 1 over (Nb₂O₅), so whether a level near an edge is in a real film's gap isn't settled.", "check_against_measurements": "In HSE06, eleven vertical levels in amorphous oxides were 0.9 eV from measured absorption, photoemission and detrapping energies (root mean square), which misses our bar of 0.6, though an absorption also has the attraction that these leave out. The error in a change was 1.2 eV, against 2.1 for predicting none. HSE06's thermodynamic levels in two silicate glasses failed against redox potentials in melts: under 80% of pairs were in order, and changes were worse than predicting none. A melt compensates each charge and these cells don't, and the errors follow the defect's charge, by about 1 eV for each unit.", "definitions": "A level is the Fermi level at which two relaxed charges are equal in energy, whatever barrier lies between them. A vertical level keeps the atoms of its first charge, and has no attraction between electron and hole. Each method's edges are its own highest filled and lowest empty levels of the same cell with nothing added. They can be tail states, and they and the film's own traps can lie on the miscoordinated atoms that a fast quench leaves. U is the level at which a charge gains an electron less that at which it loses one. It is given only at sites where every carrier is on or beside the defect, so its mean needn't be the difference of the mean levels. A carrier counts as spread if under about half of it lies in a sphere of 15 atoms' volume. So small a cell can't hold a shallow, hydrogen-like state. A state with no unpaired electron is spin-restricted. Each method has its own state of each charge, which is the lowest that it found, except that one with a spread carrier has to be 0.7 eV lower to count, and one with a carrier trapped elsewhere 0.5 eV. Charges that weren't tried can be lower, as the film itself can trap further carriers. A bond is any contact within 0.45 Å of the covalent radii's sum that no third atom bridges at over 80°. Formation energies have the Fermi level at the method's own valence edge, and exchange atoms with N₂ molecules. They leave out what the glass itself gained, where undoing the defect shows a gain.", "charges_tried": ["+1", "0", "−1", "−2", "−3"], "sites": 6, "levels": [{"charges": "+1/0", "above_valence_edge_in_hse06_ev": {"mean": 2.33, "standard_deviation": 0.61, "sites": 6}, "below_conduction_edge_in_hse06_ev": {"mean": 2.94, "standard_deviation": 0.59, "sites": 6}, "above_valence_edge_by_site_in_hse06_ev": [1.9, 3.25, 2.03, 1.58, 2.48, 2.75], "above_valence_edge_in_r2scan_ev": {"mean": 1.45, "standard_deviation": 0.59, "sites": 6}}, {"charges": "0/−1", "above_valence_edge_in_hse06_ev": {"mean": 2.55, "standard_deviation": 0.29, "sites": 6}, "below_conduction_edge_in_hse06_ev": {"mean": 2.72, "standard_deviation": 0.46, "sites": 6}, "above_valence_edge_by_site_in_hse06_ev": [2.03, 2.65, 2.91, 2.6, 2.55, 2.58], "above_valence_edge_in_r2scan_ev": {"mean": 1.67, "standard_deviation": 0.38, "sites": 6}}, {"charges": "−1/−2", "above_valence_edge_in_hse06_ev": {"mean": 3.49, "standard_deviation": 0.29, "sites": 6}, "below_conduction_edge_in_hse06_ev": {"mean": 1.78, "standard_deviation": 0.27, "sites": 6}, "above_valence_edge_by_site_in_hse06_ev": [3.45, 3.57, 3.24, 3.9, 3.11, 3.66], "above_valence_edge_in_r2scan_ev": {"mean": 2.53, "standard_deviation": 0.29, "sites": 6}}, {"charges": "−2/−3", "above_valence_edge_in_hse06_ev": {"mean": 2.76, "standard_deviation": 0.26, "sites": 6}, "below_conduction_edge_in_hse06_ev": {"mean": 2.51, "standard_deviation": 0.35, "sites": 6}, "above_valence_edge_by_site_in_hse06_ev": [2.69, 2.92, 2.8, 2.26, 2.99, 2.89], "above_valence_edge_in_r2scan_ev": {"mean": 2.01, "standard_deviation": 0.26, "sites": 6}}, {"charges": "+1/−1", "above_valence_edge_in_hse06_ev": {"mean": 2.44, "standard_deviation": 0.36, "sites": 6}, "below_conduction_edge_in_hse06_ev": {"mean": 2.83, "standard_deviation": 0.43, "sites": 6}, "above_valence_edge_by_site_in_hse06_ev": [1.97, 2.95, 2.47, 2.09, 2.52, 2.67], "above_valence_edge_in_r2scan_ev": {"mean": 1.56, "standard_deviation": 0.36, "sites": 6}}, {"charges": "−1/−3", "above_valence_edge_in_hse06_ev": {"mean": 3.12, "standard_deviation": 0.11, "sites": 6}, "below_conduction_edge_in_hse06_ev": {"mean": 2.15, "standard_deviation": 0.19, "sites": 6}, "above_valence_edge_by_site_in_hse06_ev": [3.07, 3.24, 3.02, 3.08, 3.05, 3.28], "above_valence_edge_in_r2scan_ev": {"mean": 2.27, "standard_deviation": 0.12, "sites": 6}}], "vertical_levels": [{"from_charge": "+1", "to_charge": "0", "above_valence_edge_in_hse06_ev": {"mean": 4.43, "standard_deviation": 0.15, "sites": 2}, "below_conduction_edge_in_hse06_ev": {"mean": 0.77, "standard_deviation": 0.17, "sites": 2}, "above_valence_edge_by_site_in_hse06_ev": [null, null, null, null, 4.33, 4.54], "notes_on_hse06": ["At 4 of the 6 sites there is no value, as a carrier lay away from the defect, the orbital nearest the gap wasn't the defect's, the changed state wasn't found on it, or a calculation failed. The mean leaves such sites out."]}, {"from_charge": "0", "to_charge": "+1", "above_valence_edge_in_hse06_ev": {"mean": 0.36, "standard_deviation": 0.4, "sites": 5}, "below_conduction_edge_in_hse06_ev": {"mean": 4.86, "standard_deviation": 0.27, "sites": 5}, "above_valence_edge_by_site_in_hse06_ev": [null, 0.7, -0.05, -0.01, 0.33, 0.83], "notes_on_hse06": ["At 1 of the 6 sites there is no value, as a carrier lay away from the defect, the orbital nearest the gap wasn't the defect's, the changed state wasn't found on it, or a calculation failed. The mean leaves such sites out.", "At 2 of the 6 sites it lies within the valence band."]}, {"from_charge": "0", "to_charge": "−1", "above_valence_edge_in_hse06_ev": {"mean": 4.63, "standard_deviation": 0.44, "sites": 6}, "below_conduction_edge_in_hse06_ev": {"mean": 0.64, "standard_deviation": 0.52, "sites": 6}, "above_valence_edge_by_site_in_hse06_ev": [3.96, 5.17, 4.47, 4.4, 4.86, 4.91]}, {"from_charge": "−1", "to_charge": "0", "above_valence_edge_in_hse06_ev": {"mean": 0.83, "standard_deviation": 0.21, "sites": 5}, "below_conduction_edge_in_hse06_ev": {"mean": 4.39, "standard_deviation": 0.21, "sites": 5}, "above_valence_edge_by_site_in_hse06_ev": [null, 1.09, 1.0, 0.71, 0.57, 0.78], "notes_on_hse06": ["At 1 of the 6 sites there is no value, as a carrier lay away from the defect, the orbital nearest the gap wasn't the defect's, the changed state wasn't found on it, or a calculation failed. The mean leaves such sites out."]}, {"from_charge": "−2", "to_charge": "−1", "above_valence_edge_in_hse06_ev": {"mean": 0.64, "standard_deviation": 0.19, "sites": 5}, "below_conduction_edge_in_hse06_ev": {"mean": 4.58, "standard_deviation": 0.21, "sites": 5}, "above_valence_edge_by_site_in_hse06_ev": [null, 0.7, 0.84, 0.57, 0.35, 0.73], "notes_on_hse06": ["At 1 of the 6 sites there is no value, as a carrier lay away from the defect, the orbital nearest the gap wasn't the defect's, the changed state wasn't found on it, or a calculation failed. The mean leaves such sites out."]}, {"from_charge": "−2", "to_charge": "−3", "above_valence_edge_in_hse06_ev": {"mean": 4.27, "standard_deviation": 0.1, "sites": 6}, "below_conduction_edge_in_hse06_ev": {"mean": 1.0, "standard_deviation": 0.27, "sites": 6}, "above_valence_edge_by_site_in_hse06_ev": [4.22, 4.29, 4.14, 4.44, 4.32, 4.21]}, {"from_charge": "−3", "to_charge": "−2", "above_valence_edge_in_hse06_ev": {"mean": 1.45, "standard_deviation": 0.34, "sites": 6}, "below_conduction_edge_in_hse06_ev": {"mean": 3.82, "standard_deviation": 0.43, "sites": 6}, "above_valence_edge_by_site_in_hse06_ev": [1.16, 1.7, 1.51, 0.91, 1.71, 1.71]}], "u_by_charge_in_hse06_ev": {"0": {"mean": 0.22, "standard_deviation": 0.62, "sites": 6}, "−1": {"mean": 0.93, "standard_deviation": 0.42, "sites": 6}, "−2": {"mean": -0.73, "standard_deviation": 0.51, "sites": 6}}, "states_in_hse06": [{"charge": "+1", "sites_by_where_its_carriers_lie": {"on or beside the defect": 6}, "sites_where_it_is_the_lowest_of_the_charges_tried_somewhere_in_the_gap": 6, "sites_by_unpaired_electrons": {"0": 4, "2": 2}, "sites_by_element_with_most_spin": {"N": 2}, "sites_with_a_new_bond_between_anions": {"N–O": 6}, "spin_on_the_added_N_where_the_state_has_unpaired_electrons": {"mean": 1.14, "standard_deviation": 0.05, "sites": 2}, "bonds_of_the_added_N": {"O": {"mean_number": 1.7, "mean_length_angstrom": 1.38}, "Zr": {"mean_number": 1.0, "mean_length_angstrom": 2.32}, "Al": {"mean_number": 0.7, "mean_length_angstrom": 1.99}}, "formation_energy_in_hse06_ev": {"mean": 1.29, "standard_deviation": 0.46, "sites": 6}, "formation_energy_in_r2scan_ev": {"mean": 2.08, "standard_deviation": 0.47, "sites": 6}}, {"charge": "0", "sites_by_where_its_carriers_lie": {"on or beside the defect": 6}, "sites_where_it_is_the_lowest_of_the_charges_tried_somewhere_in_the_gap": 4, "sites_by_unpaired_electrons": {"1": 6}, "sites_by_element_with_most_spin": {"N": 6}, "sites_with_a_new_bond_between_anions": {"N–O": 6}, "spin_on_the_added_N_where_the_state_has_unpaired_electrons": {"mean": 0.67, "standard_deviation": 0.09, "sites": 6}, "bonds_of_the_added_N": {"Zr": {"mean_number": 1.5, "mean_length_angstrom": 2.26}, "O": {"mean_number": 1.0, "mean_length_angstrom": 1.33}, "Al": {"mean_number": 0.7, "mean_length_angstrom": 1.92}}, "formation_energy_in_hse06_ev": {"mean": 3.63, "standard_deviation": 0.39, "sites": 6}, "formation_energy_in_r2scan_ev": {"mean": 3.52, "standard_deviation": 0.37, "sites": 6}}, {"charge": "−1", "sites_by_where_its_carriers_lie": {"on or beside the defect": 6}, "sites_where_it_is_the_lowest_of_the_charges_tried_somewhere_in_the_gap": 6, "sites_by_unpaired_electrons": {"0": 6}, "sites_with_a_new_bond_between_anions": {"N–O": 6}, "bonds_of_the_added_N": {"Zr": {"mean_number": 1.7, "mean_length_angstrom": 2.21}, "Al": {"mean_number": 1.3, "mean_length_angstrom": 1.96}, "O": {"mean_number": 1.0, "mean_length_angstrom": 1.48}}, "formation_energy_in_hse06_ev": {"mean": 6.18, "standard_deviation": 0.46, "sites": 6}, "formation_energy_in_r2scan_ev": {"mean": 5.2, "standard_deviation": 0.43, "sites": 6}}, {"charge": "−2", "sites_by_where_its_carriers_lie": {"on or beside the defect": 6}, "sites_where_it_is_the_lowest_of_the_charges_tried_somewhere_in_the_gap": 0, "sites_by_unpaired_electrons": {"1": 6}, "sites_by_element_with_most_spin": {"N": 6}, "spin_on_the_added_N_where_the_state_has_unpaired_electrons": {"mean": 0.81, "standard_deviation": 0.04, "sites": 6}, "bonds_of_the_added_N": {"Zr": {"mean_number": 2.3, "mean_length_angstrom": 2.19}, "Al": {"mean_number": 0.8, "mean_length_angstrom": 1.89}}, "formation_energy_in_hse06_ev": {"mean": 9.67, "standard_deviation": 0.35, "sites": 6}, "formation_energy_in_r2scan_ev": {"mean": 7.73, "standard_deviation": 0.4, "sites": 6}}, {"charge": "−3", "sites_where_it_is_the_lowest_of_the_charges_tried_somewhere_in_the_gap": 6, "sites_by_unpaired_electrons": {"0": 6}, "bonds_of_the_added_N": {"Zr": {"mean_number": 2.2, "mean_length_angstrom": 2.05}, "Al": {"mean_number": 1.0, "mean_length_angstrom": 1.89}}, "formation_energy_in_hse06_ev": {"mean": 12.43, "standard_deviation": 0.53, "sites": 6}, "formation_energy_in_r2scan_ev": {"mean": 9.74, "standard_deviation": 0.56, "sites": 6}}], "film": {"cells": 6, "atoms_in_a_cell": {"Al": 20, "O": 70, "Zr": 20}, "atoms_of_all_its_cells_by_number_of_bonds_in_r2scan": {"Al": {"4": 47, "5": 56, "6": 17}, "O": {"2": 7, "3": 295, "4": 111, "5": 7}, "Zr": {"5": 6, "6": 38, "7": 58, "8": 18}}, "density_in_r2scan_rvv10_g_per_cm3": 4.6, "static_dielectric_constant_in_r2scan": 15.85, "electronic_dielectric_constant_in_r2scan": 3.96, "gap_in_hse06_ev": 5.27, "gap_in_r2scan_ev": 4.08, "cells_found_to_trap_one_hole_stably_with_nothing_added_in_hse06": "6 of 6", "level_of_that_hole_above_valence_edge_in_hse06_ev": {"mean": 0.92, "standard_deviation": 0.11, "sites": 6}, "cells_found_to_trap_one_electron_stably_with_nothing_added_in_hse06": "6 of 6", "level_of_that_electron_above_valence_edge_in_hse06_ev": {"mean": 4.69, "standard_deviation": 0.18, "sites": 6}}, "run_times": ["a batch of r²SCAN relaxations in our DFT code, 245 runs (110 to 111 atoms): 10 to 746 s each on 16 vCPUs (AMD EPYC, Intel Xeon).", "a batch of HSE06 relaxations in our DFT code, 48 runs (2 to 111 atoms): 13 to 421 s each on 16 vCPUs (AMD EPYC).", "a batch of HSE06 single points in our DFT code, 6 runs (111 atoms): 292 to 3,032 s each on 16 vCPUs (AMD EPYC)."]}